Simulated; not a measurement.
{"formula": "MgWO4", "space_group": "Pbcn", "property": "elastic stiffness", "method": {"name": "r²SCAN, from the stresses under strains of about 1% with the atoms relaxed, at 0 K", "program": "dft", "known_error": "In our tests of r²SCAN on semiconductors and insulators without moments, the bulk modulus was typically 6% from the measured one (167 crystals), and the shear modulus 4%, mostly too high (57)."}, "notes": ["The constants are the independent ones, in Voigt's notation, with x along a and y in the plane of a and b.", "The first three moduli are a polycrystal's, as Hill's means of Reuss's and Voigt's bounds, and they give the sound speeds and the Debye temperature. The hydrostatic bulk modulus is a single crystal's, in the limit of zero pressure. The minimum conductivity is Cahill's estimate of what vibrations alone would carry in the same solid fully disordered, at high temperature, and isn't the crystal's.", "An elastically stable crystal can still have unstable vibrations.", "The values leave out spin–orbit coupling.", "The remaining notes are on the crystal's structure and ground state.", "In a wide-gap oxide of Ti, V, Nb, Ta, Mo or W, the gap in r²SCAN is typically 0 to 15% below the measured edge of absorption, by our tests."], "caution": "The crystal's structure or ground state is in some doubt; see the notes after the results.", "values": {"bulk_modulus_GPa": 124, "shear_modulus_GPa": 68.4, "young_modulus_GPa": 173, "poisson_ratio": 0.27, "elastically_stable": true, "elastic_constants_GPa": {"C11": 197, "C12": 83.2, "C13": 84.0, "C22": 196, "C23": 74.1, "C33": 250, "C44": 75.4, "C55": 87.0, "C66": 52.4}, "density_g_per_cm3": 6.75, "hydrostatic_bulk_modulus_GPa": 124, "bulk_modulus_bounds_GPa": [124, 125], "shear_modulus_bounds_GPa": [67.0, 69.7], "universal_anisotropy_index": 0.21, "bulk_over_shear_modulus": 1.82, "young_moduli_along_x_y_z_GPa": [149, 154, 205], "linear_compressibilities_along_x_y_z_per_TPa": [2.88, 3.07, 2.12], "longitudinal_sound_speed_km_per_s": 5.65, "transverse_sound_speed_km_per_s": 3.18, "mean_sound_speed_km_per_s": 3.54, "debye_temperature_K": 472, "minimum_lattice_thermal_conductivity_W_per_m_K": 1.3}, "measured": ["Measured on MgWO4 (wolframite, P2/c): bulk modulus 160 GPa (powder, high-pressure x-ray diffraction).", "Measured on MgWO4 (P2/c): bulk modulus 144 GPa (single crystal, high-pressure single-crystal diffraction of Macavei and Schulz).", "Measured on MgWO4 (P2/c): density 6.89 g/cm³."], "structure": {"cell": {"a": 4.691, "b": 5.733, "c": 9.952}, "sites": [["Mg", "4a", 0, 0, 0], ["W", "4c", 0, 0.3546, 0.25], ["O", "8d", 0.1941, 0.2765, 0.0953], ["O", "8d", 0.2425, 0.0484, 0.3258]], "relaxed_in": "r²SCAN", "starting_structure": "a calculated one from the Alexandria database"}, "ground_state": {"method": "r²SCAN", "program": "dft", "energy_above_hull_meV_per_atom": 49, "magnetic_order": "none"}, "notes_on_the_results": {"notes": ["The remaining notes are on the crystal's structure and ground state.", "The crystal lies 49 meV per atom above another structure of this formula, a measured one (COD 9013903) in space group P2/c."]}, "run_times": {"this_property": ["r²SCAN relaxation in a fixed cell for the elastic constants, 7 runs (24 atoms, 90 k-points): from 10 s (2 steps) to 22 s (6 steps) on 16 vCPUs (AMD EPYC), summing to 2.1 min."]}}